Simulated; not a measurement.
{"formula": "CoPd5As", "space_group": "P4/mmm", "property": "relaxed structure and formation energy", "method": {"name": "r²SCAN", "program": "dft", "known_error": "On magnetic metals in our tests, it missed measured formation enthalpies by 0.08 eV per atom and volumes by 2% on average. Its competing phases and elements may have used any of our builds. Put on one zero, their energies agreed within 0.13 meV per atom in nine of ten, but about one magnetic run in fifty ended in another state."}, "notes": ["A learned potential took the relaxation's first steps, and DFT finished it. No distortion of lower symmetry was looked for, except any that an order of spins or orbitals brings, so the crystal may be unstable against one.", "The hull is built from a list of measured and predicted phases of these elements, in the same method. Most of those were relaxed by a learned potential and then loosely by DFT, which in a few left the potential's cell as it was.", "In our tests the cohesive energies of 22 transition metals missed by 0.4 eV per atom on average, and a compound carries its elements' errors in proportion.", "The states at the Fermi level are averaged over about 0.1 eV.", "A label such as Pd1 counts that element's sites, in the structure's order.", "Our list of phases has no other structure of this formula, so none was compared.", "r²SCAN puts the magnetic metals Cr, Fe and Co too low in energy beside many of their compounds, so one that has been made can seem unstable, most of all where that element is among its competing phases. In our tests, the formation energies of CoSb, Co₂P, Zr₂Co, HfCo₂, FeGe, FeSi and Cr₃Si lay about 0.1 to 0.2 eV per atom above measured ones, but those of Pt's alloys with Cr or Fe (CrPt₃, FePt, FePt₃ and Fe₃Pt) lay about as far below.", "r²SCAN can give a metal moments that are too large, or that the real one lacks, and can choose the wrong order."], "values": {"formation_energy_eV_per_atom": -0.218, "energy_above_hull_meV_per_atom": 16, "cohesive_energy_eV_per_atom": 4.23, "band_gap_eV": 0.0, "states_at_fermi_level_per_eV_per_atom": 0.29, "unenhanced_sommerfeld_coefficient_mJ_per_K2_per_mol_of_atoms": 0.69, "density_g_per_cm3": 10.34, "volume_Å3_per_atom": 15.27, "magnetic_order": "ferromagnetic", "kind_of_order_is_decided_in_this_method": true, "net_moment_μB_per_formula_unit": 2.87, "dimensions_of_bonding": 3, "is_polar": false, "nearest_neighbours_Å": {"Pd–As": 2.49, "Co–Pd": 2.75, "Pd–Pd": 2.75}, "neighbours": {"Co": "12 Pd (8 at 2.75 and 4 at 2.79 Å) [cuboctahedron]", "Pd1": "8 Pd at 2.75 Å and 4 Co at 2.79 Å [cuboctahedron]", "Pd2": "2 As at 2.49 Å (104° apart), 2 Co at 2.75 Å and 7 Pd (2 at 2.75, 4 at 2.79 and 1 at 3.06 Å)", "As": "8 Pd at 2.49 Å [AsPd₈ cube]"}, "shortest_distances_of_other_pairs_Å": {"Co–Co": 3.94}, "lowest_mixture_of_other_formulas": [{"formula": "Pd5As", "space_group": "C2/m", "share_of_atoms": 0.857, "formation_energy_eV_per_atom": -0.273, "structure_is_from": "the Materials Project"}, {"formula": "Co", "share_of_atoms": 0.143}], "energy_above_that_mixture_meV_per_atom": 16}, "structure": {"cell": {"a": 3.939, "c": 6.891}, "sites": [["Co", "1a", 0, 0, 0], ["Pd", "1c", 0.5, 0.5, 0], ["Pd", "4i", 0, 0.5, 0.2782], ["As", "1d", 0.5, 0.5, 0.5]], "relaxed_in": "r²SCAN", "before_relaxation": {"source": "a calculated one from the Alexandria database", "space_group": "P4/mmm", "cell": {"a": 3.965, "c": 6.946}, "sites": [["Co", "1a", 0, 0, 0], ["Pd", "1c", 0.5, 0.5, 0], ["Pd", "4i", 0, 0.5, 0.2774], ["As", "1d", 0.5, 0.5, 0.5]]}}, "notes_on_the_results": {"notes": ["The formation energy is relative to ferromagnetic fcc Co (lower in r²SCAN than its usual form), fcc Pd (ferromagnetic in r²SCAN, unlike the real metal; the moments lower that metal by about 10 meV per Pd atom) and black As (not its usual form).", "Its electrons could fill whole bands, but these overlap the next by at least 1.80 eV."]}, "run_times": {"relaxation_and_ground_state": ["The learned potential PET-OMat, first guess at the structure, which DFT may not use (7 atoms): 12 s on 4 vCPUs (AMD EPYC).", "r²SCAN single point, 12 runs: from 11 s (7 atoms, 96 k-points, spin-polarised) to 33 s (7 atoms, 810 k-points, spin-polarised) on 4 vCPUs (AMD EPYC), summing to 4.5 min.", "r²SCAN single point, 4 runs (spin-polarised): from 15 s (14 atoms, 250 k-points, light settings) to 58 s (28 atoms, 128 k-points, light settings) on 16 vCPUs (AMD EPYC), summing to 1.8 min.", "r²SCAN relaxation (7 atoms, 384 k-points, spin-polarised, 5 steps): 10 s on 16 vCPUs (AMD EPYC).", "r²SCAN single point with band energies (7 atoms, 800 k-points, bands at 205 k-points, spin-polarised): 21 s on 16 vCPUs (AMD EPYC).", "Together these used 55 vCPU-minutes."]}}